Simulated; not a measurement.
{"formula": "SrHf2Pt2", "space_group": "I4/mmm", "property": "optical response and colour of a metal", "method": {"name": "r²SCAN", "program": "dft", "known_error": "In our tests on 21 metals, its reflectance near 633 nm missed the measured one by 4 percentage points in the median, but by 19 to 28 in copper, TiN and AuAl₂, and in an earlier test by 38 in VN."}, "notes": ["The spectrum is that of independent particles, without local fields or spin–orbit coupling. The free electrons' damping isn't calculated, but taken as 0.1 eV. The transitions between bands are smeared by 0.1 eV, and their lifetimes, which would smooth peaks and dips, are left out.", "A reflectance is a flat surface's at normal incidence, and the colour is that of its mirror reflection in daylight. They and ε are means over polarisations. The film is free-standing and has that mean ε, and the sunlight is AM1.5G. The sphere is far smaller than the wavelength, and a value for a range is a mean over photon energy. The dip is the lowest clear local minimum from 390 to 750 nm, and its place is only rough.", "The lowest plasmon is taken as the first energy at which ε₁ rises through zero with an ε₂ under 2, or under 5 if that zero is sharp. The strongest peak of energy loss can lie far higher. Over 8 eV ε₁ often grazes zero, so the plasmon can be many eV wide, and another zero could have counted. Its energy hasn't been tested against measurement."], "values": {"unscreened_plasma_energy_of_free_electrons_eV": 3.36, "least_unscreened_plasma_energy_over_polarisations_eV": 3.0, "polarisation_of_plasmon_and_onset": "across c", "lowest_plasmon_eV": 13.03, "interband_onset_eV": null, "reflectance_percent": {"450 nm": 42, "550 nm": 38, "633 nm": 43, "650 nm": 45}, "permittivity_at_633_nm": {"ε1": -0.35, "ε2": 10}, "dip_in_reflectance": {"wavelength_nm": 580, "reflectance_percent": 37}, "interband_ε2": {"0.5 eV": 44, "0.75 eV": 39, "1 eV": 23, "1.25 eV": 19, "1.5 eV": 17, "2 eV": 9.6, "3 eV": 7.9, "5 eV": 8.0}, "plasmonic_quality_−ε1/ε2_at_633_nm": 0.03, "colour_CIELAB": {"L*": 69, "a*": 1, "b*": -3, "C*": 3}, "sunlight_absorbed_by_an_opaque_piece_percent": 50, "daylight_through_a_10_nm_film_percent": 38, "width_of_hyperbolic_range_eV": 0.0, "absorption_of_a_small_sphere_in_water_um2_per_um3": {"400 to 700 nm": 20, "700 to 1350 nm": 7.9}, "mean_interband_ε2_from_800_to_2500_nm": 28}, "structure": {"cell": {"a": 4.627, "c": 10.923}, "sites": [["Sr", "2a", 0, 0, 0], ["Hf", "4d", 0, 0.5, 0.25], ["Pt", "4e", 0, 0, 0.3752]], "relaxed_in": "r²SCAN", "starting_structure": "a calculated one from the Alexandria database"}, "ground_state": {"method": "r²SCAN", "program": "dft", "energy_above_hull_meV_per_atom": 67, "magnetic_order": "none"}, "notes_on_the_results": {"notes": ["The free electrons' plasma energy is 3.36 eV (3.5 across c and 3.0 along c). The plasmon is given for light polarised across c, where the crystal conducts best. That polarisation's ε₁ first rises through zero at 1.33 eV, but with an ε₂ of 13 that is too damped to count as a plasmon. The lowest zero that is sharp, or has little loss, is the plasmon at 13.03 eV.", "Up to 8 eV, the mean ε₂ of the transitions between bands has local peaks of 48 at 0.6 eV, 14 at 2.4 eV and 9.5 at 5.5 eV. For light polarised across c, the ε₂ of the transitions between bands is already over 1 at 0.3 eV, the lowest energy that is looked at, so no onset is given. A clear window, in which it stays under 1 just above the plasmon, is looked for only where the plasmon lies under 5 eV.", "At 633 nm, by axis, ε is 0.59 + 8.7i across c and −2.2 + 13i along c. Depending on the polarisation, it reflects 38% across c and 51% along c, a contrast of 12 points by the unrounded values.", "Between 0.5 and 5 eV, a small sphere of it in water absorbs with its most prominent peak at 3.16 eV, where its cross-section for each volume is 33 μm² per μm³ and ε is −2.1 + 7.6i for the polarisation that absorbs most. By 5 eV that cross-section has risen further, to 43. The sphere's plasmon needs ε₁ near −3.5 and a small ε₂.", "From 2.44 eV to 3.44 eV, ε₁ is negative for one polarisation and positive for another, and that is the widest of several such stretches. But to count as hyperbolic it has to be larger in size than ε₂ in both, and no such range is 0.05 eV wide. Within that stretch it comes nearest at 2.76 eV, where ε is 3.1 + 8.4i across c and −6.2 + 11i along c."]}, "run_times": {"this_property": ["r²SCAN single point with independent-particle optics (5 atoms, 512 k-points, 109 bands, k·p interpolation between the k-points): 43 s on 4 vCPUs (AMD EPYC)."]}}